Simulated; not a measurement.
{"formula": "In4Sn3", "space_group": "P2_1/m", "property": "plasma frequency and Fermi velocity", "method": {"name": "r²SCAN", "program": "The DFT code and BoltzTraP2 26.3.1", "known_error": "In our tests on 28 metals, its plasma frequencies missed the measured ones by 13% in the median and were mostly too high, most of all in the magnets Fe and FeSn, at 1.7 and 2.6 times the measured."}, "notes": ["BoltzTraP2 interpolated the bands from 13526 irreducible k-points. The sums over the Fermi surface are at 300 K, without spin–orbit coupling. The plasma frequency is Drude's, unscreened. All electrons are taken to have one mean free path λ, which isn't calculated. Correlations that make electrons heavier are left out.", "The remaining notes are on the crystal's structure and ground state.", "r²SCAN puts grey tin, the reference for Sn, about 0.1 eV per atom too far below white tin, the metal (against the real difference in Mehl et al., arXiv:2010.07168). So a metal's formation energy can be about 0.1 eV too high for each Sn atom, as our fit to measured intermetallics also finds, with a wide scatter. That changes its energy above the hull only where elemental Sn is a competing phase."], "values": {"plasma_frequency_eV": 6.89, "rms_fermi_velocity_1e5_m_per_s": 10.1, "resistivity_times_mean_free_path_1e-16_ohm_m2": 11.3, "lowest_plasma_frequency_eV": 6.23, "highest_plasma_frequency_eV": 7.77, "resistivity_times_mean_free_path_along_best_axis_1e-16_ohm_m2": 9.11, "resistivity_times_mean_free_path_along_worst_axis_1e-16_ohm_m2": 13.6}, "structure": {"cell": {"a": 8.519, "b": 6.031, "c": 8.536, "beta": 119.78}, "sites": [["In", "2e", 0.0009, 0.25, 0.4967], ["In", "2e", 0.4269, 0.25, 0.7861], ["In", "2e", 0.5713, 0.25, 0.2133], ["In", "2e", 0.7156, 0.25, 0.644], ["Sn", "2e", 0.1428, 0.25, 0.9344], ["Sn", "2e", 0.2851, 0.25, 0.3531], ["Sn", "2e", 0.8611, 0.25, 0.0726]], "relaxed_in": "r²SCAN", "starting_structure": "a calculated one from the Alexandria database"}, "ground_state": {"method": "r²SCAN", "program": "dft", "energy_above_hull_meV_per_atom": 68, "magnetic_order": "none"}, "notes_on_the_results": {"notes": ["The plasma frequency is 7.77 eV along b, 6.57 at 11° from the normal to the bc plane and 6.23 at 11° from c, with a root mean square of 6.89. On their own k-mesh, these sums have 0.49 states per eV and atom at the Fermi level.", "The resistivity times λ is 9.11 × 10⁻¹⁶ Ω m² along b, 12.2 at 11° from the normal to the bc plane and 13.6 at 11° from c, with a harmonic mean of 11.3.", "The remaining notes are on the crystal's structure and ground state.", "The crystal's relaxation began in space group P-1 with 14 atoms in the primitive cell, and ended within 0.03 Å of the higher symmetry of space group P2_1/m."]}, "run_times": {"this_property": ["r²SCAN single point with band energies, 23 runs (14 atoms, 140 k-points): from 24 s (bands at 122 k-points) to 2.1 min (bands at 1,503 k-points) on 16 vCPUs, summing to 32 min.", "BoltzTraP2, band interpolation and Boltzmann transport, 4 runs (14 atoms): from 14 s (13 bands, 122 irreducible k-points) to 44 s (14 bands, 2,146 irreducible k-points) on 4 vCPUs (AMD EPYC), summing to 99 s.", "BoltzTraP2, band interpolation and Boltzmann transport, 2 runs (14 atoms, 14 bands): 97 s (6,340 irreducible k-points) and 12 min (13,526 irreducible k-points) on 32 vCPUs (AMD EPYC).", "Together these used 16 vCPU-hours."]}}